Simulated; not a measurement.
{"formula": "Mn2Ga2S5", "space_group": "P-3m1", "property": "altermagnetism and spin splitting", "method": {"name": "r²SCAN+rVV10", "program": "dft", "known_error": "Its classing of a given order agreed with a second analysis for all 137 antiferromagnets in our tests, so it is as sure as the calculated order and structure."}, "notes": ["The remaining notes are on the crystal's structure and ground state.", "Without a U, the gap in r²SCAN+rVV10 of a compound with moments on an open d shell can be several times too narrow.", "r²SCAN+rVV10 can choose the wrong magnetic order, or give one to a crystal that really has none."], "caution": "The crystal's structure or ground state is in some doubt; see the notes after the results.", "values": {"is_altermagnet": false, "largest_spin_moment_within_a_sphere_μB": 4.26}, "structure": {"cell": {"a": 3.671, "c": 15.216}, "sites": [["Mn", "2d", "1/3", "2/3", 0.0985], ["Ga", "2d", "1/3", "2/3", 0.6698], ["S", "1a", 0, 0, 0], ["S", "2d", "1/3", "2/3", 0.3958], ["S", "2d", "1/3", "2/3", 0.8136]], "relaxed_in": "r²SCAN+rVV10", "starting_structure": "a calculated one from the Materials Project"}, "ground_state": {"method": "r²SCAN+rVV10", "program": "dft", "energy_above_hull_meV_per_atom": 14, "magnetic_order": "antiferromagnetic"}, "notes_on_the_results": {"notes": ["In the calculated order, spins are opposed in 5/9 of the Mn–Mn pairs at 3.67 Å and in all at 5.19 Å. The real crystal's pattern can be another.", "It isn't an altermagnet, since a translation takes one spin's atoms to the other's, which makes the two spins' bands the same at every k-point. None of the orders that were searched is one.", "The remaining notes are on the crystal's structure and ground state.", "In its magnetic order, a distortion shifts atoms by up to 0.03 Å, which is averaged out in the structure that is given."]}}